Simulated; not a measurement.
{"formula": "VNi2", "space_group": "Immm", "property": "core-level shift in X-ray photoemission", "of": {"line": "Ni 2p", "reference": "NiAl, in space group 221"}, "method": {"name": "r²SCAN without spin–orbit coupling, with a core electron lifted to the Fermi level on one atom in a supercell of 48 atoms, and the valence electrons relaxed (ΔSCF). Our own script subtracts the reference crystal's result", "program": "VASP 6.6.1", "known_error": "In our tests on 43 lines of metals it missed the measured shifts by 0.3 eV on average, and Pd's and Pt's in intermetallics were about 0.6 too high."}, "notes": ["A positive shift is a higher binding energy than the reference's. The initial-state part is from the level's depth in the ground state, and the screening part is positive where the hole is screened less well than in the reference. Satellites, vibrations and surfaces are left out.", "The level's depth is from the crystal's own cell, and the screening part from two runs of the supercell with the same settings, with the hole and without. There the hole's atom is a species of its own, and the others may have softer PAW files.", "The reference was calculated at its measured structure."], "values": {"binding_energy_from_the_fermi_level_eV": 852.57, "binding_energy_shift_eV": -0.23, "initial_state_part_eV": 0.06, "screening_part_eV": -0.29, "counted_from": "the Fermi level", "reference_counted_from": "the Fermi level"}, "structure": {"cell": {"a": 2.501, "b": 3.534, "c": 7.535}, "sites": [["V", "2a", 0, 0, 0], ["Ni", "4i", 0, 0, 0.3318]], "relaxed_in": "r²SCAN", "starting_structure": "a measured one from the Crystallography Open Database"}, "ground_state": {"method": "r²SCAN", "program": "our DFT code", "energy_above_hull_meV_per_atom": 0, "magnetic_order": "none"}, "run_times": {"this_property": ["VASP, r²SCAN ground state with its core levels, 2 runs: 33 s (2 atoms, 8,788 k-points) and 2.7 min (3 atoms, 6,561 k-points) on 16 vCPUs (Intel Xeon).", "VASP, r²SCAN ΔSCF core-level binding energy from a ground state and a core-hole run, 2 runs: 3.7 min (32 atoms, 4×4×4 k-mesh) and 19 min (48 atoms, 45 k-points) on 16 vCPUs (AMD EPYC).", "Together these used 6.9 vCPU-hours.", "Its runs, timed or not, include those on its reference."]}}